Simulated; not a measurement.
{"formula": "Hf6PtBi", "space_group": "Pm-3", "property": "orbital make-up of the electronic states", "method": {"name": "r²SCAN, with Löwdin's projections of the states", "program": "our DFT code", "known_error": "In our tests on 61 crystals, our DFT code and VASP agreed within 0.05 eV on a centre and 1 point on a share nine times in ten, but another choice of orbitals often changes a share by 10 to 60% of itself, and typically moves a centre by 0.1 eV, or by 0.3 for an early metal's d and 0.7 for a metal's p."}, "notes": ["Our DFT code projects the states on free atoms' orbitals, made orthogonal by Löwdin's method, and our own script averages over energy, so counts and shares are approximate.", "A shell's centre is the mean energy of the middle 80% of its filled states, over all its element's atoms, and its marks are the means around their 10% and 90% points. Its count includes its share of the bonds, so a formally empty shell has one too.", "Energies are from the Fermi level, and states are counted down to −12 eV, or −17 for Hf 5d, Bi 6s and Bi 6p. A shell may have gaps between its marks, so its centre is a mean and needn't be a level. Weight in a distant band can pull a mark far out, and the centre too.", "Densities of states are of both spins, and are converged to about 5%, except beside narrow peaks and in dips. Those at the Fermi level are averaged over about 0.1 eV, so beside a steep edge they take in its tail.", "The rest of the states lies in shells that aren't named, such as most elements' outer s, or in no orbital, as between the atoms. Most metals' empty p shells aren't projected on, so their neighbours' counts and shares take in part of that weight.", "These states are calculated without spin–orbit coupling, which would split Bi 6p, Hf 5d and Pt 5d."], "values": {"filled_shells": {"Hf 5d": {"electrons_per_atom": 3.1, "centre_eV": -1.64, "lower_mark_eV": -4.5, "upper_mark_eV": -0.3}, "Pt 5d": {"electrons_per_atom": 8.8, "centre_eV": -3.55, "lower_mark_eV": -4.2, "upper_mark_eV": -2.0}, "Bi 6s": {"electrons_per_atom": 1.5, "centre_eV": -12.27, "lower_mark_eV": -12.5, "upper_mark_eV": -8.7}, "Bi 6p": {"electrons_per_atom": 3.4, "centre_eV": -4.15, "lower_mark_eV": -5.8, "upper_mark_eV": -1.7}}, "states_at_the_fermi_level_per_eV_per_atom": 0.63, "mean_states_per_eV_per_atom_in_ranges_from_the_fermi_level": {"−1.5 to 0 eV": 1.14, "−0.3 to 0 eV": 1.07, "0 to 0.3 eV": 0.42, "0 to 1.5 eV": 0.8}, "shares_at_the_fermi_level_percent": {"Hf 5d": 85, "Bi 6p": 3, "Pt 5d": 3, "the rest": 9}, "states_at_the_fermi_level_per_eV_per_atom_of_its_element": {"Hf 5d": 0.72, "Pt 5d": 0.13, "Bi 6s": 0.019, "Bi 6p": 0.14}}, "structure": {"cell": {"a": 5.502}, "sites": [["Hf", "6f", 0.2419, 0, 0.5], ["Pt", "1a", 0, 0, 0], ["Bi", "1b", 0.5, 0.5, 0.5]], "relaxed_in": "r²SCAN", "starting_structure": "a calculated one from the Alexandria database"}, "ground_state": {"method": "r²SCAN", "program": "our DFT code", "energy_above_hull_meV_per_atom": 91, "magnetic_order": "none"}, "notes_on_the_results": {"notes": ["Within 1.5 eV of the Fermi level the density of states, per eV and atom and averaged over about 0.1 eV, is highest (1.31) at +1.05 eV. It stays above half of that from +0.63 to +1.43 eV. Within 1.5 eV of the Fermi level it is lowest (0.41) at +0.15 eV."]}, "run_times": {"this_property": ["Our DFT code, r²SCAN single point with density of states (8 atoms, 7×7×7 k-mesh, 12×12×12 k-mesh for the density of states): 34 s on 4 vCPUs (AMD EPYC)."]}}